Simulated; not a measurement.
{"material": "monolayer Sb₂Te₃ on Pd(110)", "family": "contacts to monolayer semiconductors", "design": {"channel": "Sb2Te3", "contact": "Pd", "face": "(110)"}, "system": "monolayer Sb₂Te₃ on Pd(110)", "channel": "Sb₂Te₃", "contact": "Pd", "contact_structure": "fcc", "contact_face": "(110)", "method": "One unstrained sheet on a slab of the contact, relaxed in r²SCAN+rVV10 by our DFT code, with 0.1 eV of Gaussian smearing, from a structure that the learned potential PET-MAD had chosen and relaxed. The free sheet's HSE06 band edges, with spin–orbit shifts from r²SCAN in VASP, are placed by the electrostatic potential at the sheet's innermost atoms. The values are the cells' weighted mean.", "check_against_measurements": {"summary": "Against published spectra of 18 monolayers on clean conductors (such as those of Bruix et al.), hole barriers were 0.20 eV off (root mean square, and 0.64 at worst), and the change from one channel to another 0.13 eV off, while three monolayer transistors' electron barriers (Xing et al. and Liu et al.) were 0.16 to 0.63 eV under the calculated ones. The change from one contact to another is much less sure: in those spectra it was 0.23 eV off, no better than predicting no change (0.20), and in devices, mostly of thicker flakes that were calculated as one sheet, it was 0.34 eV off against 0.42, a gain that rests on one laboratory's series, with only 5 of 14 large calculated changes measured at half their size or more. One more measured contact gave no result, as its relaxation didn't settle. A later comparison, with one spectrum each of MoSSe, WSSe, PtTe₂, phosphorene, arsenene and PbI₂ (such as that of Sakano et al.), was worse: their hole barriers were 0.38 eV off (0.73 for phosphorene), and a change of channel 0.41 eV, against 0.73 for predicting none. Beyond those, only the dichalcogenides of Mo and W, PtSe₂, InSe and GaSe were compared. The other properties, the metallic compounds and most of the other contacts weren't.", "properties": {"electron barrier": {"bar": "missed, with an error of 0.23 eV in a change of contact in spectra, against 0.20 for predicting no change, though it met the bar in devices and, over all the spectra, for a change of channel", "least_change_taken_as_resolved": "0.45 eV"}, "hole barrier": {"bar": "missed, with an error of 0.23 eV in a change of contact in spectra, against 0.20 for predicting no change, though it met the bar in devices and, over all the spectra, for a change of channel", "least_change_taken_as_resolved": "0.45 eV"}}, "failed": {"a barrier's change between two contacts, against spectra": "an error in a change of 0.23 eV, against a bar of 0.40 and 0.20 for predicting no change, though it beat that against devices"}}, "limits": "This is an ideal, clean and static contact to an undoped sheet, unlike a metal that is evaporated straight onto one. The free sheet's edges are moved rigidly, which leaves out the contact's screening of the gap and the mixing of their states. Barriers read from transistors can be far lower. Only pure Fe, Co and Ni have spin, and no charge density wave is looked for, though a contact's free top layer can relax into one. The sheet can shift one thin slab's work function by up to about 0.3 eV.", "caution": "Some of these results are doubtful; see the notes after them.", "definitions": "The electron barrier is the sheet's conduction edge less the Fermi level, and the hole barrier the Fermi level less its valence edge. The spacing is between the two facing planes of atoms. The work of separation parts the two without letting either relax.", "free_sheet": {"structure": "quintuple layer", "lattice_A": [4.263, 4.263], "ionisation_energy_eV": 5.16, "electron_affinity_eV": 4.426}, "values": {"electron_barrier_eV": 0.206, "hole_barrier_eV": 0.528, "work_function_of_slab_underside_eV": 4.845, "vacuum_level_change_on_adding_sheet_eV": -0.12, "rigid_work_of_separation_J_per_m2": 3.808, "spacing_between_outer_planes_A": 1.523}, "cells": [{"contact_thickness": "6 planes", "contact_strains": [0.0387, -0.0259], "area_A2": 173.15, "weight": 0.5, "values": {"electron_barrier_eV": 0.21, "hole_barrier_eV": 0.524, "work_function_of_slab_underside_eV": 4.861, "vacuum_level_change_on_adding_sheet_eV": -0.132, "rigid_work_of_separation_J_per_m2": 3.784, "spacing_between_outer_planes_A": 1.531}, "largest_force_eV_per_A": 0.037, "structure_from_learned_potential": {"cell_A": [[-2.132, 11.076, 0.0], [-14.922, -3.692, 0.0], [0.0, 0.0, 30.656]], "symbols": ["Sb", "Sb", "Te", "Te", "Te", "Sb", "Sb", "Te", "Te", "Te", "Sb", "Sb", "Te", "Te", "Te", "Sb", "Sb", "Te", "Te", "Te", "Sb", "Sb", "Te", "Te", "Te", "Sb", "Sb", "Te", "Te", "Te", "Sb", "Sb", "Te", "Te", "Te", "Sb", "Sb", "Te", "Te", "Te", "Sb", "Sb", "Te", "Te", "Te", "Sb", "Sb", "Te", "Te", "Te", "Sb", "Sb", "Te", "Te", "Te", "Pd", "Pd", "Pd", "Pd", "Pd", "Pd", "Pd", "Pd", "Pd", "Pd", "Pd", "Pd", "Pd", "Pd", "Pd", "Pd", "Pd", "Pd", "Pd", "Pd", "Pd", "Pd", "Pd", "Pd", "Pd", "Pd", "Pd", "Pd", "Pd", "Pd", "Pd", "Pd", "Pd", "Pd", "Pd", "Pd", "Pd", "Pd", "Pd", "Pd", "Pd", "Pd", "Pd", "Pd", "Pd", "Pd", "Pd", "Pd", "Pd", "Pd", "Pd", "Pd", "Pd", "Pd", "Pd", "Pd", "Pd", "Pd", "Pd", "Pd", "Pd", "Pd", "Pd", "Pd", "Pd", "Pd", "Pd", "Pd", "Pd", "Pd", "Pd", "Pd", "Pd", "Pd", "Pd", "Pd", "Pd", "Pd", "Pd", "Pd", "Pd", "Pd", "Pd", "Pd", "Pd", "Pd", "Pd", "Pd", "Pd", "Pd", "Pd", "Pd", "Pd", "Pd", "Pd", "Pd"], "positions_A": [[-25.221, 6.127, 16.915], [-24.431, 8.145, 22.082], [-22.275, 6.854, 19.905], [-24.522, 5.644, 23.462], [-22.872, 7.581, 14.999], [-25.662, 9.059, 16.169], [-26.588, 11.843, 21.659], [-24.472, 10.561, 19.629], [-26.629, 9.519, 23.509], [-26.65, 11.97, 16.037], [-19.837, 5.473, 16.326], [-20.282, 7.942, 21.843], [-18.041, 6.629, 20.204], [-20.371, 5.445, 23.534], [-19.205, 8.499, 14.954], [-20.853, 7.967, 17.69], [-22.425, 11.73, 21.645], [-20.209, 10.448, 19.961], [-22.369, 9.31, 23.633], [-22.402, 11.074, 16.19], [-24.443, 12.792, 17.843], [-24.474, 15.351, 21.749], [-22.272, 14.239, 19.922], [-24.565, 13.006, 23.467], [-24.654, 15.104, 15.15], [-16.979, 6.119, 16.294], [-16.114, 7.971, 22.053], [-13.959, 7.035, 19.714], [-15.894, 5.613, 23.656], [-15.379, 9.181, 15.1], [-18.001, 8.484, 18.088], [-18.074, 11.776, 21.815], [-15.91, 10.552, 19.837], [-18.039, 9.367, 23.634], [-18.009, 11.44, 16.36], [-20.378, 12.515, 17.863], [-20.3, 15.16, 22.078], [-18.222, 14.277, 19.753], [-20.261, 12.796, 23.653], [-20.249, 13.896, 15.02], [-11.93, 5.657, 18.267], [-11.784, 8.22, 21.622], [-9.645, 6.976, 19.424], [-11.715, 5.733, 23.356], [-11.408, 7.362, 15.155], [-13.1, 9.708, 17.621], [-13.858, 11.807, 21.851], [-11.646, 10.794, 19.781], [-13.67, 9.452, 23.496], [-13.59, 12.317, 16.094], [-16.168, 12.936, 18.252], [-15.974, 15.544, 21.737], [-13.802, 14.288, 19.759], [-15.955, 13.145, 23.512], [-16.378, 14.93, 15.174], [-12.768, 5.516, 13.876], [-9.254, 6.188, 13.974], [-5.323, 7.496, 13.944], [-1.57, 8.38, 14.035], [-12.225, 2.723, 13.996], [-8.476, 3.525, 13.985], [-4.811, 4.728, 13.899], [-0.93, 5.571, 14.118], [-11.762, -0.047, 13.9], [-8.048, 0.852, 13.827], [-4.326, 2.059, 13.916], [-0.482, 2.885, 13.938], [-11.231, -2.807, 13.83], [-7.538, -1.86, 14.217], [-3.613, -0.892, 13.982], [0.049, 0.002, 13.986], [-14.952, 6.431, 12.488], [-11.18, 7.389, 12.453], [-7.517, 8.297, 12.545], [-3.673, 9.264, 12.52], [-14.389, 3.683, 12.477], [-10.666, 4.517, 12.466], [-6.98, 5.536, 12.52], [-3.163, 6.491, 12.433], [-13.863, 0.949, 12.48], [-10.164, 1.792, 12.518], [-6.413, 2.796, 12.475], [-2.626, 3.75, 12.525], [-13.338, -1.848, 12.418], [-9.581, -0.954, 12.504], [-5.844, -0.035, 12.429], [-2.122, 0.956, 12.395], [0.0, 0.0, 11.105], [-11.191, -2.769, 11.105], [-7.461, -1.846, 11.105], [-3.73, -0.923, 11.105], [-1.599, 8.307, 11.105], [-12.79, 5.538, 11.105], [-9.06, 6.461, 11.105], [-5.329, 7.384, 11.105], [-1.066, 5.538, 11.105], [-12.257, 2.769, 11.105], [-8.527, 3.692, 11.105], [-4.796, 4.615, 11.105], [-0.533, 2.769, 11.105], [-11.724, 0.0, 11.105], [-7.994, 0.923, 11.105], [-4.263, 1.846, 11.105], [-2.132, 0.923, 9.711], [-13.323, -1.846, 9.711], [-9.592, -0.923, 9.711], [-5.862, 0.0, 9.711], [-3.73, 9.23, 9.711], [-14.922, 6.461, 9.711], [-11.191, 7.384, 9.711], [-7.461, 8.307, 9.711], [-3.198, 6.461, 9.711], [-14.389, 3.692, 9.711], [-10.658, 4.615, 9.711], [-6.928, 5.538, 9.711], [-2.665, 3.692, 9.711], [-13.856, 0.923, 9.711], [-10.125, 1.846, 9.711], [-6.395, 2.769, 9.711], [-4.263, 1.846, 8.281], [-0.533, 2.769, 8.281], [-11.724, 0.0, 8.281], [-7.994, 0.923, 8.281], [-3.73, -0.923, 8.281], [0.0, 0.0, 8.281], [-11.191, -2.769, 8.281], [-7.461, -1.846, 8.281], [-5.329, 7.384, 8.281], [-1.599, 8.307, 8.281], [-12.79, 5.538, 8.281], [-9.06, 6.461, 8.281], [-4.796, 4.615, 8.281], [-1.066, 5.538, 8.281], [-12.257, 2.769, 8.281], [-8.527, 3.692, 8.281], [-6.395, 2.769, 7.0], [-2.665, 3.692, 7.0], [-13.856, 0.923, 7.0], [-10.125, 1.846, 7.0], [-5.862, 0.0, 7.0], [-2.132, 0.923, 7.0], [-13.323, -1.846, 7.0], [-9.592, -0.923, 7.0], [-7.461, 8.307, 7.0], [-3.73, 9.23, 7.0], [-14.922, 6.461, 7.0], [-11.191, 7.384, 7.0], [-6.928, 5.538, 7.0], [-3.198, 6.461, 7.0], [-14.389, 3.692, 7.0], [-10.658, 4.615, 7.0]]}, "structure_after_dft": {"cell_A": [[-2.132, 11.076, 0.0], [-14.922, -3.692, 0.0], [0.0, 0.0, 30.656]], "symbols": ["Sb", "Sb", "Te", "Te", "Te", "Sb", "Sb", "Te", "Te", "Te", "Sb", "Sb", "Te", "Te", "Te", "Sb", "Sb", "Te", "Te", "Te", "Sb", "Sb", "Te", "Te", "Te", "Sb", "Sb", "Te", "Te", "Te", "Sb", "Sb", "Te", "Te", "Te", "Sb", "Sb", "Te", "Te", "Te", "Sb", "Sb", "Te", "Te", "Te", "Sb", "Sb", "Te", "Te", "Te", "Sb", "Sb", "Te", "Te", "Te", "Pd", "Pd", "Pd", "Pd", "Pd", "Pd", "Pd", "Pd", "Pd", "Pd", "Pd", "Pd", "Pd", "Pd", "Pd", "Pd", "Pd", "Pd", "Pd", "Pd", "Pd", "Pd", "Pd", "Pd", "Pd", "Pd", "Pd", "Pd", "Pd", "Pd", "Pd", "Pd", "Pd", "Pd", "Pd", "Pd", "Pd", "Pd", "Pd", "Pd", "Pd", "Pd", "Pd", "Pd", "Pd", "Pd", "Pd", "Pd", "Pd", "Pd", "Pd", "Pd", "Pd", "Pd", "Pd", "Pd", "Pd", "Pd", "Pd", "Pd", "Pd", "Pd", "Pd", "Pd", "Pd", "Pd", "Pd", "Pd", "Pd", "Pd", "Pd", "Pd", "Pd", "Pd", "Pd", "Pd", "Pd", "Pd", "Pd", "Pd", "Pd", "Pd", "Pd", "Pd", "Pd", "Pd", "Pd", "Pd", "Pd", "Pd", "Pd", "Pd", "Pd", "Pd", "Pd", "Pd"], "positions_A": [[-25.168, 6.125, 16.795], [-24.223, 8.26, 21.911], [-22.084, 6.891, 19.906], [-24.403, 5.798, 23.394], [-22.873, 7.659, 15.011], [-25.633, 9.151, 16.171], [-26.4, 12.003, 21.619], [-24.264, 10.73, 19.628], [-26.43, 9.604, 23.382], [-26.381, 12.104, 16.12], [-19.795, 5.53, 16.476], [-20.088, 8.034, 21.851], [-17.84, 6.717, 20.181], [-20.117, 5.662, 23.635], [-19.226, 8.458, 14.927], [-20.656, 8.072, 17.721], [-22.229, 11.896, 21.613], [-20.041, 10.569, 19.944], [-22.213, 9.396, 23.538], [-22.247, 11.1, 16.292], [-24.126, 12.903, 17.777], [-24.277, 15.53, 21.885], [-22.099, 14.4, 19.944], [-24.383, 13.109, 23.462], [-24.565, 15.294, 15.105], [-16.936, 6.095, 16.289], [-15.906, 8.129, 22.001], [-13.792, 7.132, 19.688], [-15.703, 5.772, 23.618], [-15.347, 9.213, 15.078], [-17.801, 8.513, 18.014], [-17.893, 11.919, 21.754], [-15.782, 10.67, 19.812], [-17.88, 9.528, 23.554], [-17.951, 11.514, 16.348], [-20.226, 12.639, 17.951], [-20.115, 15.336, 22.098], [-18.072, 14.407, 19.705], [-20.061, 12.947, 23.604], [-20.272, 13.92, 15.003], [-11.666, 5.832, 18.33], [-11.631, 8.338, 21.559], [-9.413, 7.121, 19.535], [-11.522, 5.862, 23.308], [-11.366, 7.332, 15.14], [-13.012, 9.844, 17.573], [-13.673, 11.914, 21.788], [-11.541, 10.904, 19.744], [-13.534, 9.555, 23.45], [-13.546, 12.431, 16.066], [-16.053, 13.026, 18.199], [-15.771, 15.657, 21.745], [-13.647, 14.411, 19.726], [-15.778, 13.288, 23.456], [-16.37, 14.912, 15.125], [-12.788, 5.541, 13.85], [-9.156, 6.262, 13.98], [-5.336, 7.379, 13.828], [-1.591, 8.386, 14.007], [-12.196, 2.753, 13.932], [-8.537, 3.539, 13.966], [-4.794, 4.678, 13.927], [-0.963, 5.567, 14.086], [-11.738, 0.002, 13.891], [-8.052, 0.888, 13.817], [-4.297, 2.046, 13.844], [-0.49, 2.876, 13.948], [-11.189, -2.776, 13.821], [-7.568, -1.826, 14.152], [-3.634, -1.004, 14.067], [0.056, 0.01, 13.982], [-14.962, 6.45, 12.503], [-11.172, 7.382, 12.446], [-7.511, 8.288, 12.493], [-3.688, 9.263, 12.525], [-14.389, 3.695, 12.45], [-10.646, 4.56, 12.487], [-6.982, 5.504, 12.524], [-3.164, 6.476, 12.413], [-13.872, 0.954, 12.493], [-10.153, 1.804, 12.484], [-6.414, 2.8, 12.48], [-2.61, 3.74, 12.517], [-13.323, -1.833, 12.412], [-9.58, -0.943, 12.491], [-5.841, -0.037, 12.446], [-2.137, 0.928, 12.386], [0.0, 0.0, 11.098], [-11.191, -2.769, 11.098], [-7.461, -1.846, 11.098], [-3.73, -0.923, 11.098], [-1.599, 8.307, 11.098], [-12.79, 5.538, 11.098], [-9.06, 6.461, 11.098], [-5.329, 7.384, 11.098], [-1.066, 5.538, 11.098], [-12.257, 2.769, 11.098], [-8.527, 3.692, 11.098], [-4.796, 4.615, 11.098], [-0.533, 2.769, 11.098], [-11.724, 0.0, 11.098], [-7.994, 0.923, 11.098], [-4.263, 1.846, 11.098], [-2.132, 0.923, 9.726], [-13.323, -1.846, 9.726], [-9.592, -0.923, 9.726], [-5.862, 0.0, 9.726], [-3.73, 9.23, 9.726], [-14.922, 6.461, 9.726], [-11.191, 7.384, 9.726], [-7.461, 8.307, 9.726], [-3.198, 6.461, 9.726], [-14.389, 3.692, 9.726], [-10.658, 4.615, 9.726], [-6.928, 5.538, 9.726], [-2.665, 3.692, 9.726], [-13.856, 0.923, 9.726], [-10.125, 1.846, 9.726], [-6.395, 2.769, 9.726], [-4.263, 1.846, 8.308], [-0.533, 2.769, 8.308], [-11.724, 0.0, 8.308], [-7.994, 0.923, 8.308], [-3.73, -0.923, 8.308], [0.0, 0.0, 8.308], [-11.191, -2.769, 8.308], [-7.461, -1.846, 8.308], [-5.329, 7.384, 8.308], [-1.599, 8.307, 8.308], [-12.79, 5.538, 8.308], [-9.06, 6.461, 8.308], [-4.796, 4.615, 8.308], [-1.066, 5.538, 8.308], [-12.257, 2.769, 8.308], [-8.527, 3.692, 8.308], [-6.395, 2.769, 7.04], [-2.665, 3.692, 7.04], [-13.856, 0.923, 7.04], [-10.125, 1.846, 7.04], [-5.862, 0.0, 7.04], [-2.132, 0.923, 7.04], [-13.323, -1.846, 7.04], [-9.592, -0.923, 7.04], [-7.461, 8.307, 7.04], [-3.73, 9.23, 7.04], [-14.922, 6.461, 7.04], [-11.191, 7.384, 7.04], [-6.928, 5.538, 7.04], [-3.198, 6.461, 7.04], [-14.389, 3.692, 7.04], [-10.658, 4.615, 7.04]]}}, {"contact_thickness": "7 planes", "contact_strains": [0.0387, -0.0259], "area_A2": 173.15, "weight": 0.5, "values": {"electron_barrier_eV": 0.202, "hole_barrier_eV": 0.532, "work_function_of_slab_underside_eV": 4.829, "vacuum_level_change_on_adding_sheet_eV": -0.108, "rigid_work_of_separation_J_per_m2": 3.832, "spacing_between_outer_planes_A": 1.515}, "largest_force_eV_per_A": 0.008, "structure_from_learned_potential": {"cell_A": [[-2.132, 11.076, 0.0], [-14.922, -3.692, 0.0], [0.0, 0.0, 32.052]], "symbols": ["Sb", "Sb", "Te", "Te", "Te", "Sb", "Sb", "Te", "Te", "Te", "Sb", "Sb", "Te", "Te", "Te", "Sb", "Sb", "Te", "Te", "Te", "Sb", "Sb", "Te", "Te", "Te", "Sb", "Sb", "Te", "Te", "Te", "Sb", "Sb", "Te", "Te", "Te", "Sb", "Sb", "Te", "Te", "Te", "Sb", "Sb", "Te", "Te", "Te", "Sb", "Sb", "Te", "Te", "Te", "Sb", "Sb", "Te", "Te", "Te", "Pd", "Pd", "Pd", "Pd", "Pd", "Pd", "Pd", "Pd", "Pd", "Pd", "Pd", "Pd", "Pd", "Pd", "Pd", "Pd", "Pd", "Pd", "Pd", "Pd", "Pd", "Pd", "Pd", "Pd", "Pd", "Pd", "Pd", "Pd", "Pd", "Pd", "Pd", "Pd", "Pd", "Pd", "Pd", "Pd", "Pd", "Pd", "Pd", "Pd", "Pd", "Pd", "Pd", "Pd", "Pd", "Pd", "Pd", "Pd", "Pd", "Pd", "Pd", "Pd", "Pd", "Pd", "Pd", "Pd", "Pd", "Pd", "Pd", "Pd", "Pd", "Pd", "Pd", "Pd", "Pd", "Pd", "Pd", "Pd", "Pd", "Pd", "Pd", "Pd", "Pd", "Pd", "Pd", "Pd", "Pd", "Pd", "Pd", "Pd", "Pd", "Pd", "Pd", "Pd", "Pd", "Pd", "Pd", "Pd", "Pd", "Pd", "Pd", "Pd", "Pd", "Pd", "Pd", "Pd", "Pd", "Pd", "Pd", "Pd", "Pd", "Pd", "Pd", "Pd", "Pd", "Pd", "Pd", "Pd", "Pd", "Pd", "Pd", "Pd"], "positions_A": [[-25.216, 6.147, 18.297], [-24.421, 8.158, 23.455], [-22.265, 6.857, 21.296], [-24.52, 5.673, 24.863], [-22.863, 7.594, 16.389], [-25.662, 9.077, 17.544], [-26.58, 11.871, 23.054], [-24.478, 10.585, 21.009], [-26.621, 9.548, 24.885], [-26.642, 11.99, 17.421], [-19.828, 5.482, 17.737], [-20.291, 7.957, 23.241], [-18.031, 6.664, 21.604], [-20.337, 5.471, 24.94], [-19.206, 8.489, 16.336], [-20.834, 7.974, 19.08], [-22.416, 11.743, 23.023], [-20.196, 10.475, 21.367], [-22.37, 9.33, 25.019], [-22.401, 11.088, 17.591], [-24.42, 12.803, 19.194], [-24.457, 15.362, 23.187], [-22.275, 14.261, 21.318], [-24.544, 13.009, 24.876], [-24.647, 15.116, 16.532], [-16.973, 6.136, 17.688], [-16.112, 7.991, 23.458], [-13.955, 7.051, 21.132], [-15.897, 5.633, 25.052], [-15.382, 9.185, 16.481], [-17.981, 8.509, 19.472], [-18.064, 11.794, 23.208], [-15.888, 10.572, 21.228], [-18.054, 9.379, 25.028], [-18.014, 11.451, 17.756], [-20.372, 12.539, 19.272], [-20.293, 15.178, 23.448], [-18.227, 14.287, 21.144], [-20.251, 12.818, 25.031], [-20.251, 13.902, 16.409], [-11.893, 5.704, 19.693], [-11.782, 8.249, 23.012], [-9.62, 7.039, 20.811], [-11.716, 5.755, 24.747], [-11.403, 7.371, 16.534], [-13.093, 9.721, 19.002], [-13.857, 11.833, 23.253], [-11.651, 10.816, 21.166], [-13.663, 9.485, 24.896], [-13.59, 12.326, 17.479], [-16.164, 12.954, 19.64], [-15.969, 15.565, 23.133], [-13.8, 14.317, 21.161], [-15.949, 13.164, 24.908], [-16.38, 14.925, 16.547], [-12.762, 5.518, 15.26], [-9.244, 6.199, 15.359], [-5.322, 7.493, 15.322], [-1.584, 8.383, 15.422], [-12.219, 2.724, 15.374], [-8.479, 3.526, 15.366], [-4.804, 4.726, 15.294], [-0.939, 5.568, 15.5], [-11.763, -0.046, 15.288], [-8.038, 0.855, 15.209], [-4.317, 2.056, 15.287], [-0.483, 2.887, 15.331], [-11.235, -2.808, 15.214], [-7.536, -1.846, 15.603], [-3.615, -0.9, 15.376], [0.045, 0.0, 15.37], [-14.956, 6.429, 13.882], [-11.176, 7.393, 13.844], [-7.518, 8.296, 13.926], [-3.676, 9.271, 13.903], [-14.392, 3.684, 13.867], [-10.661, 4.515, 13.859], [-6.979, 5.54, 13.924], [-3.166, 6.491, 13.821], [-13.866, 0.949, 13.873], [-10.162, 1.788, 13.908], [-6.412, 2.802, 13.867], [-2.623, 3.75, 13.914], [-13.339, -1.845, 13.808], [-9.581, -0.954, 13.898], [-5.842, -0.041, 13.822], [-2.125, 0.959, 13.782], [0.0, 0.0, 12.477], [-11.191, -2.769, 12.477], [-7.461, -1.846, 12.477], [-3.73, -0.923, 12.477], [-1.599, 8.307, 12.477], [-12.79, 5.538, 12.477], [-9.06, 6.461, 12.477], [-5.329, 7.384, 12.477], [-1.066, 5.538, 12.477], [-12.257, 2.769, 12.477], [-8.527, 3.692, 12.477], [-4.796, 4.615, 12.477], [-0.533, 2.769, 12.477], [-11.724, 0.0, 12.477], [-7.994, 0.923, 12.477], [-4.263, 1.846, 12.477], [-2.132, 0.923, 11.103], [-13.323, -1.846, 11.103], [-9.592, -0.923, 11.103], [-5.862, 0.0, 11.103], [-3.73, 9.23, 11.103], [-14.922, 6.461, 11.103], [-11.191, 7.384, 11.103], [-7.461, 8.307, 11.103], [-3.198, 6.461, 11.103], [-14.389, 3.692, 11.103], [-10.658, 4.615, 11.103], [-6.928, 5.538, 11.103], [-2.665, 3.692, 11.103], [-13.856, 0.923, 11.103], [-10.125, 1.846, 11.103], [-6.395, 2.769, 11.103], [-4.263, 1.846, 9.705], [-0.533, 2.769, 9.705], [-11.724, 0.0, 9.705], [-7.994, 0.923, 9.705], [-3.73, -0.923, 9.705], [0.0, 0.0, 9.705], [-11.191, -2.769, 9.705], [-7.461, -1.846, 9.705], [-5.329, 7.384, 9.705], [-1.599, 8.307, 9.705], [-12.79, 5.538, 9.705], [-9.06, 6.461, 9.705], [-4.796, 4.615, 9.705], [-1.066, 5.538, 9.705], [-12.257, 2.769, 9.705], [-8.527, 3.692, 9.705], [-6.395, 2.769, 8.281], [-2.665, 3.692, 8.281], [-13.856, 0.923, 8.281], [-10.125, 1.846, 8.281], [-5.862, 0.0, 8.281], [-2.132, 0.923, 8.281], [-13.323, -1.846, 8.281], [-9.592, -0.923, 8.281], [-7.461, 8.307, 8.281], [-3.73, 9.23, 8.281], [-14.922, 6.461, 8.281], [-11.191, 7.384, 8.281], [-6.928, 5.538, 8.281], [-3.198, 6.461, 8.281], [-14.389, 3.692, 8.281], [-10.658, 4.615, 8.281], [-8.527, 3.692, 7.0], [-4.796, 4.615, 7.0], [-15.987, 1.846, 7.0], [-12.257, 2.769, 7.0], [-7.994, 0.923, 7.0], [-4.263, 1.846, 7.0], [-15.454, -0.923, 7.0], [-11.724, 0.0, 7.0], [-7.461, -1.846, 7.0], [-3.73, -0.923, 7.0], [-14.922, -3.692, 7.0], [-11.191, -2.769, 7.0], [-9.06, 6.461, 7.0], [-5.329, 7.384, 7.0], [-16.52, 4.615, 7.0], [-12.79, 5.538, 7.0]]}, "structure_after_dft": {"cell_A": [[-2.132, 11.076, 0.0], [-14.922, -3.692, 0.0], [0.0, 0.0, 32.052]], "symbols": ["Sb", "Sb", "Te", "Te", "Te", "Sb", "Sb", "Te", "Te", "Te", "Sb", "Sb", "Te", "Te", "Te", "Sb", "Sb", "Te", "Te", "Te", "Sb", "Sb", "Te", "Te", "Te", "Sb", "Sb", "Te", "Te", "Te", "Sb", "Sb", "Te", "Te", "Te", "Sb", "Sb", "Te", "Te", "Te", "Sb", "Sb", "Te", "Te", "Te", "Sb", "Sb", "Te", "Te", "Te", "Sb", "Sb", "Te", "Te", "Te", "Pd", "Pd", "Pd", "Pd", "Pd", "Pd", "Pd", "Pd", "Pd", "Pd", "Pd", "Pd", "Pd", "Pd", "Pd", "Pd", "Pd", "Pd", "Pd", "Pd", "Pd", "Pd", "Pd", "Pd", "Pd", "Pd", "Pd", "Pd", "Pd", "Pd", "Pd", "Pd", "Pd", "Pd", "Pd", "Pd", "Pd", "Pd", "Pd", "Pd", "Pd", "Pd", "Pd", "Pd", "Pd", "Pd", "Pd", "Pd", "Pd", "Pd", "Pd", "Pd", "Pd", "Pd", "Pd", "Pd", "Pd", "Pd", "Pd", "Pd", "Pd", "Pd", "Pd", "Pd", "Pd", "Pd", "Pd", "Pd", "Pd", "Pd", "Pd", "Pd", "Pd", "Pd", "Pd", "Pd", "Pd", "Pd", "Pd", "Pd", "Pd", "Pd", "Pd", "Pd", "Pd", "Pd", "Pd", "Pd", "Pd", "Pd", "Pd", "Pd", "Pd", "Pd", "Pd", "Pd", "Pd", "Pd", "Pd", "Pd", "Pd", "Pd", "Pd", "Pd", "Pd", "Pd", "Pd", "Pd", "Pd", "Pd", "Pd", "Pd"], "positions_A": [[-25.151, 6.149, 18.207], [-24.217, 8.313, 23.327], [-22.069, 6.956, 21.311], [-24.395, 5.852, 24.802], [-22.865, 7.684, 16.367], [-25.633, 9.15, 17.558], [-26.397, 12.056, 23.021], [-24.263, 10.78, 21.034], [-26.421, 9.662, 24.792], [-26.384, 12.123, 17.518], [-19.808, 5.563, 17.89], [-20.08, 8.082, 23.263], [-17.834, 6.772, 21.594], [-20.11, 5.718, 25.034], [-19.224, 8.467, 16.298], [-20.647, 8.113, 19.112], [-22.225, 11.947, 23.018], [-20.03, 10.623, 21.344], [-22.204, 9.449, 24.951], [-22.264, 11.15, 17.704], [-24.129, 12.936, 19.171], [-24.267, 15.58, 23.277], [-22.098, 14.452, 21.354], [-24.375, 13.166, 24.862], [-24.566, 15.29, 16.462], [-16.952, 6.111, 17.689], [-15.899, 8.182, 23.417], [-13.782, 7.18, 21.096], [-15.69, 5.82, 25.022], [-15.347, 9.227, 16.44], [-17.792, 8.537, 19.41], [-17.878, 11.974, 23.165], [-15.769, 10.72, 21.225], [-17.869, 9.583, 24.967], [-17.951, 11.537, 17.754], [-20.217, 12.667, 19.35], [-20.111, 15.381, 23.494], [-18.063, 14.449, 21.113], [-20.057, 12.998, 25.007], [-20.273, 13.926, 16.363], [-11.651, 5.888, 19.739], [-11.615, 8.394, 22.97], [-9.406, 7.185, 20.946], [-11.52, 5.917, 24.717], [-11.358, 7.352, 16.496], [-12.994, 9.857, 18.987], [-13.664, 11.967, 23.198], [-11.537, 10.964, 21.144], [-13.524, 9.614, 24.86], [-13.548, 12.434, 17.453], [-16.054, 13.055, 19.604], [-15.765, 15.714, 23.147], [-13.636, 14.466, 21.12], [-15.775, 13.344, 24.866], [-16.373, 14.915, 16.479], [-12.779, 5.546, 15.233], [-9.163, 6.254, 15.366], [-5.336, 7.382, 15.202], [-1.596, 8.398, 15.399], [-12.184, 2.763, 15.322], [-8.529, 3.538, 15.373], [-4.797, 4.682, 15.322], [-0.959, 5.572, 15.478], [-11.728, 0.008, 15.277], [-8.06, 0.891, 15.202], [-4.288, 2.061, 15.212], [-0.488, 2.885, 15.334], [-11.193, -2.774, 15.199], [-7.557, -1.801, 15.566], [-3.639, -1.002, 15.469], [0.056, 0.015, 15.378], [-14.964, 6.452, 13.882], [-11.166, 7.391, 13.824], [-7.518, 8.292, 13.868], [-3.69, 9.263, 13.909], [-14.391, 3.697, 13.828], [-10.645, 4.562, 13.862], [-6.981, 5.506, 13.904], [-3.16, 6.476, 13.788], [-13.869, 0.957, 13.872], [-10.148, 1.814, 13.861], [-6.423, 2.8, 13.862], [-2.606, 3.748, 13.896], [-13.328, -1.831, 13.79], [-9.576, -0.943, 13.874], [-5.841, -0.029, 13.818], [-2.133, 0.928, 13.763], [0.0, 0.0, 12.472], [-11.191, -2.769, 12.472], [-7.461, -1.846, 12.472], [-3.73, -0.923, 12.472], [-1.599, 8.307, 12.472], [-12.79, 5.538, 12.472], [-9.06, 6.461, 12.472], [-5.329, 7.384, 12.472], [-1.066, 5.538, 12.472], [-12.257, 2.769, 12.472], [-8.527, 3.692, 12.472], [-4.796, 4.615, 12.472], [-0.533, 2.769, 12.472], [-11.724, 0.0, 12.472], [-7.994, 0.923, 12.472], [-4.263, 1.846, 12.472], [-2.132, 0.923, 11.098], [-13.323, -1.846, 11.098], [-9.592, -0.923, 11.098], [-5.862, 0.0, 11.098], [-3.73, 9.23, 11.098], [-14.922, 6.461, 11.098], [-11.191, 7.384, 11.098], [-7.461, 8.307, 11.098], [-3.198, 6.461, 11.098], [-14.389, 3.692, 11.098], [-10.658, 4.615, 11.098], [-6.928, 5.538, 11.098], [-2.665, 3.692, 11.098], [-13.856, 0.923, 11.098], [-10.125, 1.846, 11.098], [-6.395, 2.769, 11.098], [-4.263, 1.846, 9.725], [-0.533, 2.769, 9.725], [-11.724, 0.0, 9.725], [-7.994, 0.923, 9.725], [-3.73, -0.923, 9.725], [0.0, 0.0, 9.725], [-11.191, -2.769, 9.725], [-7.461, -1.846, 9.725], [-5.329, 7.384, 9.725], [-1.599, 8.307, 9.725], [-12.79, 5.538, 9.725], [-9.06, 6.461, 9.725], [-4.796, 4.615, 9.725], [-1.066, 5.538, 9.725], [-12.257, 2.769, 9.725], [-8.527, 3.692, 9.725], [-6.395, 2.769, 8.305], [-2.665, 3.692, 8.305], [-13.856, 0.923, 8.305], [-10.125, 1.846, 8.305], [-5.862, 0.0, 8.305], [-2.132, 0.923, 8.305], [-13.323, -1.846, 8.305], [-9.592, -0.923, 8.305], [-7.461, 8.307, 8.305], [-3.73, 9.23, 8.305], [-14.922, 6.461, 8.305], [-11.191, 7.384, 8.305], [-6.928, 5.538, 8.305], [-3.198, 6.461, 8.305], [-14.389, 3.692, 8.305], [-10.658, 4.615, 8.305], [-8.527, 3.692, 7.045], [-4.796, 4.615, 7.045], [-15.987, 1.846, 7.045], [-12.257, 2.769, 7.045], [-7.994, 0.923, 7.045], [-4.263, 1.846, 7.045], [-15.454, -0.923, 7.045], [-11.724, 0.0, 7.045], [-7.461, -1.846, 7.045], [-3.73, -0.923, 7.045], [-14.922, -3.692, 7.045], [-11.191, -2.769, 7.045], [-9.06, 6.461, 7.045], [-5.329, 7.384, 7.045], [-16.52, 4.615, 7.045], [-12.79, 5.538, 7.045]]}}], "notes_on_the_results": {"notes": ["in the first cell, the atoms of the sheet's lowest plane lie from 0.98 to 2.40 Å over the contact's top plane, and the barriers are means over places that differ by up to 0.31 eV", "in the second cell, the atoms of the sheet's lowest plane lie from 0.97 to 2.42 Å over the contact's top plane, and the barriers are means over places that differ by up to 0.30 eV", "a bond in the sheet has changed by over 10%, so the barriers only say where the free sheet's edges would lie"]}, "run_times": ["starting structure from the learned potential PET-MAD, 2 runs (151 to 167 atoms): 242 to 297 s each on 16 vCPUs (AMD EPYC).", "r²SCAN+rVV10 relaxation in our DFT code, 2 runs (151 to 167 atoms): 3,089 to 4,631 s each on 60 vCPUs (AMD EPYC).", "r²SCAN+rVV10 single point in our DFT code, 2 runs (151 to 167 atoms): 414 to 555 s each on 60 vCPUs (AMD EPYC, Intel Xeon).", "r²SCAN+rVV10 single points on the whole and its two parts in our DFT code, 2 runs (151 to 167 atoms): 443 to 734 s each on 60 vCPUs (AMD EPYC)."]}